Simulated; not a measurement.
{"property": "capture of carriers at a defect's level", "host": "crystalline InGaZnO₄, with Ga and Zn ordered in rows", "formula": "InGaZnO4", "space_group": "P2/m", "defect": "Li on a site of Zn next to Zn on a site of Ga", "symbol": "Li_Zn–Zn_Ga", "level": "(+1/0)", "series": ["Capture at the levels of Li_Zn–Zn_Ga in crystalline InGaZnO₄, with Ga and Zn ordered in rows", "Capture at the (+1/0) level of Li_Zn in crystalline InGaZnO₄, with Ga and Zn ordered in rows, alone and with a neighbouring defect", "Capture at the (+1/0) level of Zn_Ga in crystalline InGaZnO₄, with Ga and Zn ordered in rows, alone and with a neighbouring defect"], "method": "Every value is calculated by DFT, and not measured, in our plane-wave PAW DFT code. Each is under its method's name: the screened hybrid HSE06; DD-r²SCAN, which is r²SCAN with a share of 1/ε∞ = 0.247 of unscreened exact exchange; the middle-range hybrid HISS; or plain r²SCAN, whose gap is too narrow. The cell has 168 sites, on r²SCAN's lattice, with one mean-value k-point and smooth cutoffs centred on 510 eV (HSE06 and HISS) and 540 eV (DD-r²SCAN and r²SCAN). Each charge's start came from a search of many sites, shapes and spins in r²SCAN and HSE06, on an earlier build, or from further HSE06 relaxations that bettered it. HSE06 relaxed those starts. To find two states that a downhill path joins, one charge's structure is then given the other charge and relaxed. Each method relaxed both states at those spins, and followed each along the line through the minima, with closed shells kept unpolarised. Lower electronic states were searched for at both minima's structures, and not at the other points. The points take a looser SCF tolerance than the default, which moved a test's energy by under 0.2 meV. Where the carrier leaves its orbital on the defect, the difference of the two curves is extended as a straight line. Levels have Kumagai and Oba's correction (Phys. Rev. B 89, 195205), and count from that method's own band edges. The ions beyond the cell are added, as a second vibration that a point charge displaces, to the relaxation energies, Huang–Rhys factors, light, barriers and cross-sections. Cross-sections follow Alkauskas, Yan and Van de Walle (Phys. Rev. B 90, 075202), on each method's anharmonic curves. All take HSE06's electron–phonon coupling with the bands within 26 meV of the edge, uncorrected for the cell's charge, and a point charge's Sommerfeld factor at HSE06's harmonic mean mass. That analysis is by our own code. There is no spin–orbit coupling, dispersion term, vibrational entropy or narrowing of the gap by vibrations.", "lab_check": {"result": "This kind missed most of the marks that were set before it was compared with measurements. Only its levels passed. The figures are HSE06's, mostly for Si, Ge and GaN, and no gate oxide or silicon nitride was checked.", "levels": "Passed in HSE06 and DD-r²SCAN, and missed in the other two. 55 of 57 were found, and missed by 0.13 eV on average (10% of the gap), and by up to 0.67. DD-r²SCAN's missed by 0.13, HISS's by 0.18 and r²SCAN's by 0.28. Differences within a host missed by 0.14 eV, which is 90% of their mean size, though those over 0.2 eV had the right sign in 93% of pairs. The only three in oxides (Ga₂O₃ and ZnO) were all about 0.4 eV too shallow (34 to 71% of their depth). HSE06's gaps of GaN and AlN are 8% too narrow, and the other hybrids' 5 to 16% too wide. Oxides' gaps may be further off.", "relaxation_energies": "Missed. 20 were too large by 0.17 eV on average (53% of the measured mean), as an offset and not a factor, and the other hybrids' were larger still. In GaN about 0.07 eV of that comes from how the measured ones are defined. Changes within a host were good to 28%, and those over 0.1 eV had the right sign in 96% of pairs. Ten phonon energies were 37% too low, largely as they leave out the ions beyond the cell.", "light": "Missed. All 16 energies were too low, by 0.45 eV on average (17%; DD-r²SCAN's missed by 12% and HISS's by 11%) and by up to 1.3 in ZnO, though changes over 0.2 eV within a host all had the right sign. Ten widths in GaN were within 11% on average, but their order was unreliable.", "cross_sections": "Missed badly. 30 of 44 got a value. The 16 that release under three times their relaxation energy were off by a median factor of 10, and by up to 10⁵. The other 14 were off by a median factor of about 6,000, and by up to 10¹⁰ or more, nearly all too low, as were all 7 at attractive centres.", "barriers": "Missed. The cross-sections' own had a value for only 11, which missed by 0.02 eV on average, or as much as their size. Of the 16 classical barriers on the curves, 8 were under 0.1 eV, and the rest were 0.12 to 2.3 eV. So a high barrier or a small cross-section here doesn't show that the real capture is slow."}, "known_error": "A random sample, of 69 levels of 25 defects, was repeated in HSE06 in a cell about twice as large, at one k-point. In gaps over 2 eV the levels moved by 0.3% of the gap on average, the relaxation energies by 1.5% of their mean and the barriers by 5% of theirs. In narrower gaps those were 1.3%, 7% and 27%, the last mostly in a few cases. Cross-sections typically moved under twofold, but at worst by over 10⁵ (in Ge). By the later, fuller set of those repeats, about one in nine distances between the minima, and one in seven Huang–Rhys factors, moved by 10% or more. Searching 26 crossings in all coordinates changed their barriers by about 20% of their mean, and lowered 5 by over 0.1 eV. In a small cell, VASP's HSE06 repeated 172 sums of the two relaxation energies to 0.3% of their mean in the wider gaps, and to 0.5% in the narrower. In one more it ended in another electronic state, and was 55% higher. A barrier that rests on an extended curve is rough. Searching 61 defects again, with three times the random moves, found a lower state at 7 of their 183 stable charges (4%).", "definitions": "Q is the mass-weighted distance along the straight line from the higher charge's minimum (x = 0) to the lower's (x = 1). A charge's relaxation energy is its energy at the other's structure above its own minimum. Its phonon energy is from the cell's curvature along Q about that minimum, and its Huang–Rhys factor counts the phonons in its relaxation. A barrier on the curves is the least classical energy at which the two states meet, with the carrier at its band's edge. Tunnelling or a crossing off the line can make a real activation energy far lower, and a repulsive centre's field adds to it. Marcus's is (released − λ)²/4λ, for the mean relaxation energy λ, where the two are within twofold. A capture is inverted if it releases more than the final charge's relaxation energy. Light's energies are vertical ones, between the level and that band's edge. They're given where they lie in the gap and both charges keep the carrier on the defect, and don't show that it glows. A width is at half height, for a Gaussian. It takes one vibration along the line for all those in the cell, and so is narrower than they would give wherever soft and stiff ones both take part. A cross-section is for direct capture by many phonons alone, into one final structure, and is the coefficient over √(3kT/m), with the density-of-states mass. It leaves out capture through excited or hydrogen-like states, other vibrations, Auger capture and light, so a real one can be far larger. The carrier is taken to be in its band, though many oxides trap holes by themselves. A host's atom between the sites, with an empty site beside it, has sometimes just swung aside by about 1 Å, with its bonds whole. A small v is a vacancy.", "notes_with_values_in_HSE06_unless_they_name_another_method": ["Some of these results are doubtful; see the notes after them."], "band_gap_eV": {"HSE06": 3.02, "DD-r²SCAN": 4.08, "HISS": 4.04, "r²SCAN": 1.79}, "level_above_valence_band_eV": {"HSE06": 0.43, "DD-r²SCAN": 0.96, "HISS": 0.94, "r²SCAN": -0.2}, "distance_between_the_minima_u½Å": {"HSE06": 5.33, "DD-r²SCAN": 5.08, "HISS": 4.74, "r²SCAN": 4.5}, "longest_move_of_an_atom_Å": {"HSE06": 0.66, "DD-r²SCAN": 0.61, "HISS": 0.53, "r²SCAN": 0.59}, "part_of_each_relaxation_energy_from_ions_beyond_the_cell_eV": 0.26, "states": [{"charge": 1, "net_spin_μB": 1, "structure_in_HSE06": "One Li lies 0.34 Å from a 5-fold site of Zn, with 4 O at 1.90 to 2.32 Å. One Zn lies 0.51 Å from a 5-fold site of Ga, with 4 O at 1.87 to 2.17 Å. One O lies 0.94 Å from a 4-fold site of O, with 1 O at 1.32 Å, 1 Ga at 1.96 Å and 1 Zn at 2.17 Å. A 4-fold site of O is empty, 2.31 Å from the Li, 2.36 Å from the Zn and 1.68 Å from the O. Of the host's other atoms, these have drawn apart: Ga–O from 1.87 to 2.55 Å.", "relaxation_is_a_rough_one_from_an_extended_curve_in": "HSE06, DD-r²SCAN, HISS and r²SCAN", "relaxation_energy_eV": {"HSE06": 1.07, "DD-r²SCAN": 1.33, "HISS": 1.5, "r²SCAN": 0.32}, "phonon_energy_meV": {"HSE06": 20, "DD-r²SCAN": 22, "HISS": 25, "r²SCAN": 11}, "Huang_Rhys_factor": {"HSE06": 43.0, "DD-r²SCAN": 52.0, "HISS": 54.0, "r²SCAN": 9.0}}, {"charge": 0, "net_spin_μB": 0, "structure_in_HSE06": "One O lies between the sites, with 1 O at 1.50 Å, 1 Zn at 1.94 Å and 1 Ga at 2.01 Å. One Li lies on a 5-fold site of Zn, with 4 O at 1.90 to 2.38 Å. One Zn lies 0.51 Å from a 5-fold site of Ga, with 4 O at 1.88 to 1.97 Å. A 4-fold site of O is empty, 1.05 Å from the O, 2.21 Å from the Li and 2.34 Å from the Zn.", "relaxation_energy_eV": {"HSE06": 1.49, "DD-r²SCAN": 1.59, "HISS": 1.62, "r²SCAN": 0.53}, "phonon_energy_meV": {"HSE06": 26, "DD-r²SCAN": 27, "HISS": 26, "r²SCAN": 21}, "Huang_Rhys_factor": {"HSE06": 51.0, "DD-r²SCAN": 54.0, "HISS": 56.0, "r²SCAN": 17.0}}], "electron_capture": {"reaction": "Li_Zn–Zn_Ga(+1) + e⁻ → Li_Zn–Zn_Ga(0)", "centre": "attractive", "energy_released_eV": {"HSE06": 2.59, "DD-r²SCAN": 3.12, "HISS": 3.1, "r²SCAN": 1.99}, "Marcus's_barrier_eV": {"HSE06": 0.33, "DD-r²SCAN": 0.47, "HISS": 0.38, "r²SCAN": 1.45}, "emitted_light_eV": {"HSE06": 1.1, "DD-r²SCAN": 1.52, "HISS": 1.48, "r²SCAN": 1.46}, "its_width_at_0_K_eV": {"HSE06": 0.45, "DD-r²SCAN": 0.48, "HISS": 0.5, "r²SCAN": 0.33}, "doubts_on_the_cross_section": "The coupling along the line is very weak, as it is where symmetry forbids it, so other vibrations, or a band just past the edge, may carry the capture. An attractive centre often captures much faster through its hydrogen-like states.", "direct_multiphonon_cross_section_at_300_K_cm²": {"HSE06": 1.7e-20, "DD-r²SCAN": 9.8e-23, "HISS": 4.6e-22, "r²SCAN": "under 1e-24"}, "its_range_among_the_hybrids_in_decades": 2.2, "in_HSE06": {"coupling_eV_per_u½Å": 0.0019, "coupling_taken_at": "Li_Zn–Zn_Ga(+1)", "Sommerfeld_factor_at_300_K": 6.9, "coefficient_at_300_K_cm³_per_s": 4e-13, "cross_section_cm²": {"150 K": 2e-21, "450 K": 7.9e-20}, "its_activation_energy_near_300_K_eV": 0.1}}, "hole_capture": {"reaction": "Li_Zn–Zn_Ga(0) + h⁺ → Li_Zn–Zn_Ga(+1)", "centre": "neutral", "energy_released_eV": {"HSE06": 0.43, "DD-r²SCAN": 0.96, "HISS": 0.94, "r²SCAN": -0.2}, "barrier_rests_on_an_extended_curve_in": "HSE06, DD-r²SCAN and r²SCAN", "barrier_on_the_curves_eV": {"DD-r²SCAN": 0.04, "HISS": 0.07}, "Marcus's_barrier_eV": {"HSE06": 0.14, "DD-r²SCAN": 0.04, "HISS": 0.06, "r²SCAN": 0.23}, "absorbed_light_that_frees_the_carrier_eV": {"HSE06": 1.92, "DD-r²SCAN": 2.56, "HISS": 2.57, "r²SCAN": 0.33}, "direct_multiphonon_cross_section_at_300_K_cm²": {"HSE06": 2.2e-16, "DD-r²SCAN": 1.2e-14, "HISS": 2.5e-15, "r²SCAN": 9.9e-18}, "its_range_among_the_hybrids_in_decades": 1.7, "in_HSE06": {"coupling_eV_per_u½Å": 0.022, "coupling_taken_at": "Li_Zn–Zn_Ga(+1)", "Sommerfeld_factor_at_300_K": 1.0, "coefficient_at_300_K_cm³_per_s": 1.8e-09, "cross_section_cm²": {"150 K": 1e-17, "450 K": 7.7e-16}, "its_activation_energy_near_300_K_eV": 0.09}}, "agreement_between_methods": {"the_level_lies": {"in the gap's lower half": "HSE06, DD-r²SCAN and HISS", "outside the gap": "r²SCAN"}, "the_lower_barrier_on_the_curves_is": {"the hole's": "HSE06, DD-r²SCAN, HISS and r²SCAN"}, "the_electron's_capture_is": {"inverted": "HSE06, DD-r²SCAN, HISS and r²SCAN"}, "the_hole's_capture_is": {"not inverted": "HSE06, DD-r²SCAN, HISS and r²SCAN"}, "range_of_λ_among_the_hybrids_as_percent_of_its_mean": 20}, "atoms_in_HSE06": {"orbital_that_takes_the_carrier": "By Löwdin's projections at x = 0.5 and one k-point, which can make like atoms differ, it has 35% on O1 (mostly p) and 33% on O2 (mostly p), and 3% on the half of the atoms that is furthest from the defect.", "bonds_and_near_distances_that_change_most_Å_from_+1_to_0": ["Ga1–O2 2.546 → 1.948", "O1–Zn1 2.172 → 1.939", "O2–O1 1.316 → 1.501", "O9–Li1 2.315 → 2.381", "Zn3–O13 1.939 → 2.003", "Zn4–O14 1.936 → 1.997"], "columns": "atom | place at x = 0, in Å from the defect's middle | move to x = 1, in Å | moments at x = 0 and 1, in μB | Bader charges likewise", "nearest_atoms": ["Li1 | -0.79 -2.13 -0.51 | 0.04 0.10 0.03 | 0.00 0.00 | 0.90 0.90", "Zn1 | 1.28 1.29 -0.61 | -0.03 -0.02 -0.06 | 0.00 0.00 | 1.32 1.33", "O1 | 0.23 0.69 1.20 | -0.26 -0.13 -0.60 | 0.42 0.00 | -0.45 -0.72", "O2 | 1.05 1.17 2.11 | -0.36 -0.19 -0.26 | 0.40 0.00 | -0.42 -0.77", "O3 | 0.90 1.08 -2.43 | 0.03 0.01 -0.08 | 0.00 0.00 | -1.31 -1.31", "O4 | -0.80 -1.78 -2.38 | 0.01 0.00 -0.01 | 0.00 0.00 | -1.35 -1.34", "O5 | 0.96 -2.71 -0.02 | 0.00 -0.01 -0.01 | 0.00 0.00 | -1.37 -1.38", "O6 | -2.55 -2.85 -0.21 | 0.03 0.03 0.00 | 0.00 0.00 | -1.38 -1.38", "O7 | 2.64 0.06 0.00 | 0.03 0.01 -0.05 | 0.01 0.00 | -1.31 -1.32", "O8 | 0.91 3.10 -0.02 | 0.01 0.02 -0.04 | 0.01 0.00 | -1.31 -1.32", "Ga1 | -1.13 -0.12 2.35 | 0.20 0.12 -0.05 | 0.00 0.00 | 1.95 2.00", "Zn2 | -2.69 1.19 -0.47 | 0.13 -0.03 0.07 | 0.00 0.00 | 1.32 1.34", "O9 | -0.79 -1.80 1.78 | 0.03 0.02 0.10 | 0.01 0.00 | -1.33 -1.34", "O10 | -2.41 1.04 1.70 | 0.01 0.03 0.09 | 0.01 0.00 | -1.32 -1.33", "Zn3 | 2.84 0.03 2.15 | -0.21 0.08 -0.07 | 0.03 0.00 | 1.37 1.36", "Zn4 | 0.97 3.29 2.14 | -0.05 -0.22 -0.05 | 0.03 0.00 | 1.37 1.36", "O11 | 0.97 3.01 4.10 | -0.02 -0.04 -0.01 | 0.03 0.00 | -1.29 -1.31", "O12 | 2.62 0.16 4.11 | -0.05 0.02 -0.02 | 0.03 0.00 | -1.29 -1.30", "O13 | 4.39 1.18 1.95 | -0.06 -0.02 0.01 | 0.00 0.00 | -1.34 -1.34", "O14 | 2.73 4.07 1.96 | -0.05 -0.06 0.01 | 0.00 0.00 | -1.34 -1.34"]}, "curves_in_HSE06": {"columns": "x | Q in u½Å | the cell's energy in eV above its own minimum, of Li_Zn–Zn_Ga(+1) | of Li_Zn–Zn_Ga(0). Brackets mark a point that the curve leaves out, as one charge's electrons are changing their state there or before it, and a dash one that wasn't obtained.", "points": ["-1.24 | -6.59 | 2.534 | (6.213)", "-0.90 | -4.79 | 1.384 | 4.590", "-0.60 | -3.21 | 0.613 | 3.199", "-0.33 | -1.78 | 0.178 | 2.162", "0.00 | 0.00 | 0.000 | 1.232", "0.17 | 0.89 | 0.036 | 0.891", "0.33 | 1.78 | 0.132 | 0.611", "0.50 | 2.66 | 0.265 | 0.378", "0.67 | 3.55 | 0.406 | 0.188", "0.83 | 4.44 | (0.509) | 0.054", "1.00 | 5.33 | (0.537) | 0.000", "1.28 | 6.81 | (0.759) | 0.219", "1.44 | 7.69 | (1.176) | 0.646", "1.62 | 8.62 | (1.968) | 1.449", "1.78 | 9.49 | (3.159) | 2.651"]}, "host_crystal": {"primitive_cell_Å": ["6.6346 0.0248 0.0275", "-1.6479 2.8543 0.0000", "1.6985 0.9806 8.6074"], "supercell_matrix": [[-2, -3, 1], [0, 3, -1], [-1, -3, -1]], "nearest_image_Å": 13.2, "means_over_directions_in_r²SCAN": {"optical_permittivity": 4.05, "static_permittivity": 11.9, "mean_longitudinal_optical_phonon_meV": 70}, "masses_of_one_band_and_valley_in_HSE06": {"electron": {"density_of_states": 0.25, "harmonic_mean": 0.25}, "hole": {"density_of_states": 2.1, "harmonic_mean": 1.7}}}, "notes_on_the_results": {"notes_with_values_in_HSE06_unless_they_name_another_method": ["In r²SCAN the search's lowest Li_Zn–Zn_Ga(0) had a net spin of 2 μB, but that method's values here are at HSE06's spin.", "In HSE06 and DD-r²SCAN an atom moves by over 0.6 Å, so one straight vibration describes the change only roughly.", "In DD-r²SCAN the carrier changes its orbital on the defect between the minima. The curves keep to one orbital, so barriers beyond that change are less sure.", "In r²SCAN the level lies outside the gap, so one of the two charges would give up its carrier to a band."]}, "run_times": ["HSE06 relaxation and search for lower electronic states in our DFT code, 3 runs (168 atoms): 26 to 64 s each on one H100.", "HSE06 in our DFT code: both charges' relaxations, the points of both curves, and the searches for lower electronic states (168 atoms): 374 s on one H100.", "HSE06 relaxation of the perfect supercell, and band edges in the primitive cell, in our DFT code (168 atoms): 20 s on one H200.", "HSE06 electron–phonon couplings with the band edges in our DFT code (168 atoms): 134 s on one H100.", "DD-r²SCAN in our DFT code: both charges' relaxations, the points of both curves, and the searches for lower electronic states (168 atoms): 340 s on one H100.", "DD-r²SCAN relaxation of the perfect supercell, and band edges in the primitive cell, in our DFT code (168 atoms): 27 s on one H200.", "HISS in our DFT code: both charges' relaxations, the points of both curves, and the searches for lower electronic states (168 atoms): 333 s on one H100.", "HISS relaxation of the perfect supercell, and band edges in the primitive cell, in our DFT code (168 atoms): 41 s on one H200.", "r²SCAN in our DFT code: both charges' relaxations, the points of both curves, and the searches for lower electronic states (168 atoms): 1,290 s on 32 vCPUs (AMD EPYC 9755).", "r²SCAN relaxation of the perfect supercell, and band edges in the primitive cell, in our DFT code (168 atoms): 18 s on 32 vCPUs (AMD EPYC)."]}